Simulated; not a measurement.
{"material": "amorphous Sn₈₀Ga₂₀ oxide", "family": "amorphous oxide semiconductors", "design": {"base": "Sn", "second": "Ga", "second_percent": 20, "third": null, "third_percent": 0, "fourth": null, "fourth_percent": 0}, "nominal_atomic_percent": {"Ga": 6.9, "O": 65.52, "Sn": 27.59}, "method": "One cell of this glass, which learned potentials quenched from the melt and DFT then relaxed. One cell's values scatter about the glass's. Springs kept the hot anions from pairing. So fast a quench leaves more disorder than a real glass has, and the composition may really crystallise or unmix. VASP then calculated the cells in r²SCAN+rVV10 at one k-point, without spin. A cell counts as relaxed if no force is over 0.15 eV/Å. A learned potential proposes how the ions follow a strain or a field, and directions in which it slides are pinned. That can leave one cell's modulus a fifth too high. The moduli are Voigt's averages, an upper bound. Neighbours are counted within 1.32 times the cation's usual distance to its three nearest anions, and their means are over the cations. The mean bond length averages each kind of bond's median. The formation energy is from the elements' crystals and molecules, whose runs had their own cutoff and k-meshes, with no correction. The electrons' responses are plain r²SCAN's. The spectrum is of independent electrons on a finer mesh, with the empty bands raised by HSE06's shift. Tauc's line is fitted where α is 30,000 to 200,000 per cm, and no gap is given where it ends well below the cells' lowest transitions. The index is at 633 nm, from ε∞ in a finite field, with that spectrum's dispersion.", "check_against_measurements": {"summary": "Against measurements on dense films and bulk glasses of oxides and oxynitrides, this method's mean error, and its root-mean-square error in a change, were: density 1% low and 5% (45 cases); Young's modulus 18% low and 21% (29 cases); index 1% high and 3% (34 cases); dielectric constant κ 3% low and 37% (76 cases); Tauc gap 13% low and 23% (31 cases, and 1 with no value). Over amorphous materials of all sorts, they were 1% high and 2% for 50 bond lengths, and 1% high and 13% for 53 coordination numbers. No formation energy or thermal conductivity was compared.", "properties": {"density": {"bar": "met", "least_change_taken_as_resolved": "12%"}, "Young's modulus": {"bar": "missed, with an error in a change of 21% (23% among films), against a bar of 11% and 64% for predicting no change", "least_change_taken_as_resolved": "26%"}, "refractive index": {"bar": "missed, with an error in a change of 4.1% among films, against a bar of 3.5% and 19% for predicting no change", "least_change_taken_as_resolved": "7%"}, "dielectric constant κ": {"bar": "missed, with an error in a change of 37% (45% among films), against a bar of 15% and 90% for predicting no change", "least_change_taken_as_resolved": "57%"}, "mean bond length": {"bar": "missed, with an error in a change of 2.7% among films, against a bar of 2% and 22% for predicting no change", "least_change_taken_as_resolved": "4%"}, "mean coordination number": {"bar": "missed, with an error in a change of 13% (15% among films), against a bar of 10% and 69% for predicting no change", "least_change_taken_as_resolved": "17%"}}}, "atoms_in_the_cell": {"Ga": 6, "O": 65, "Sn": 28}, "density_g_per_cm3": 6.437, "youngs_modulus_gpa": 137.712, "mean_coordination": 5.735, "mean_bond_length_angstrom": 2.049, "formation_energy_ev_per_atom": -1.777, "bulk_modulus_gpa": 111.744, "shear_modulus_gpa": 53.187, "failures": [], "structure_from_the_learned_potential": {"cubic_cell_side_angstrom": 10.743, "positions_angstrom": {"Ga": [[4.162, 5.677, 3.856], [9.94, 4.9, 10.711], [8.28, 9.307, 0.149], [1.444, 3.21, 7.359], [0.298, 5.831, 7.743], [9.155, 9.387, 7.947]], "O": [[4.475, 6.173, 7.282], [8.293, 4.207, 4.863], [9.729, 5.835, 1.48], [10.702, 3.619, 2.972], [10.135, 9.076, 6.377], [7.107, 2.974, 2.249], [9.793, 0.415, 7.887], [0.955, 4.088, 0.364], [4.144, 4.962, 0.252], [9.47, 2.782, 0.407], [0.423, 7.866, 3.441], [1.482, 0.279, 6.97], [1.963, 4.795, 8.355], [2.149, 1.834, 2.434], [5.168, 3.492, 8.757], [0.946, 10.544, 4.338], [3.425, 9.542, 5.757], [7.076, 8.054, 1.04], [0.633, 2.206, 8.743], [4.947, 10.296, 10.604], [8.693, 0.442, 10.284], [3.513, 4.453, 5.227], [2.501, 4.838, 2.962], [0.061, 9.193, 9.061], [1.899, 9.79, 2.201], [0.14, 5.548, 4.561], [9.935, 0.911, 2.176], [6.846, 1.326, 4.492], [7.419, 10.43, 1.581], [3.231, 0.541, 8.814], [9.336, 1.87, 5.677], [10.656, 4.175, 6.931], [6.002, 3.065, 6.176], [2.498, 7.214, 9.471], [3.98, 2.088, 0.331], [7.002, 5.581, 7.747], [4.386, 8.033, 1.183], [4.669, 3.055, 3.127], [1.631, 6.666, 1.05], [1.168, 0.995, 0.157], [10.005, 8.893, 0.919], [6.733, 7.723, 6.184], [9.064, 4.177, 9.224], [2.248, 9.569, 10.416], [5.421, 5.415, 2.436], [3.206, 2.653, 7.212], [9.453, 6.511, 6.813], [7.715, 2.33, 8.12], [6.775, 4.868, 0.193], [5.955, 5.252, 4.872], [9.18, 10.049, 4.132], [10.706, 6.296, 9.555], [1.239, 2.678, 5.326], [3.522, 7.278, 4.454], [4.462, 8.679, 7.915], [5.4, 7.129, 9.74], [4.27, 10.707, 2.478], [8.556, 7.319, 4.46], [7.736, 10.166, 6.548], [3.501, 1.197, 4.826], [5.451, 0.755, 7.543], [1.366, 7.096, 6.651], [6.553, 2.262, 10.59], [7.869, 8.623, 9.044], [5.957, 8.982, 3.782]], "Sn": [[10.609, 9.745, 2.72], [4.53, 4.197, 6.926], [5.032, 1.402, 9.451], [3.942, 8.58, 9.909], [10.504, 7.401, 5.285], [7.694, 5.934, 5.735], [10.221, 3.63, 4.981], [8.114, 1.507, 1.266], [10.474, 0.258, 5.825], [0.641, 5.729, 2.61], [3.513, 0.649, 6.776], [3.321, 7.574, 6.406], [6.467, 3.301, 4.18], [0.746, 7.966, 10.509], [7.174, 1.355, 6.432], [5.722, 9.433, 1.884], [2.353, 5.314, 10.278], [5.77, 6.504, 0.84], [2.924, 0.435, 1.006], [1.173, 0.192, 8.983], [9.415, 2.036, 9.127], [2.762, 3.004, 3.992], [7.059, 4.076, 9.114], [7.582, 9.088, 4.819], [5.303, 3.526, 1.221], [0.448, 2.391, 1.484], [2.911, 10.179, 3.936], [6.231, 7.507, 8.04]]}}, "structure_relaxed_by_dft": {"cubic_cell_side_angstrom": 10.725, "positions_angstrom": {"Ga": [[4.136, 5.674, 3.845], [9.892, 4.908, 10.704], [8.284, 9.304, 0.142], [1.435, 3.203, 7.341], [0.268, 5.819, 7.736], [9.153, 9.38, 7.925]], "O": [[4.457, 6.154, 7.272], [8.262, 4.204, 4.864], [9.694, 5.837, 1.506], [10.668, 3.626, 2.978], [10.143, 9.077, 6.362], [7.094, 2.983, 2.256], [9.775, 0.436, 7.866], [0.94, 4.086, 0.354], [4.134, 4.928, 0.236], [9.428, 2.798, 0.409], [0.419, 7.852, 3.439], [1.499, 0.27, 6.965], [1.962, 4.789, 8.333], [2.121, 1.854, 2.425], [5.159, 3.451, 8.753], [0.971, 10.516, 4.332], [3.431, 9.509, 5.771], [7.102, 8.035, 1.037], [0.645, 2.205, 8.734], [5.115, 10.209, 10.516], [8.672, 0.444, 10.265], [3.486, 4.441, 5.232], [2.488, 4.825, 2.961], [0.091, 9.193, 9.042], [1.886, 9.747, 2.196], [0.131, 5.541, 4.571], [9.909, 0.925, 2.186], [6.816, 1.319, 4.478], [7.438, 10.411, 1.619], [3.253, 0.521, 8.803], [9.301, 1.862, 5.648], [10.603, 4.154, 6.928], [5.983, 3.075, 6.17], [2.511, 7.214, 9.456], [3.986, 2.026, 0.335], [6.981, 5.58, 7.715], [4.397, 8.004, 1.184], [4.652, 3.038, 3.123], [1.635, 6.661, 1.053], [1.115, 0.986, 0.166], [10.006, 8.888, 0.914], [6.673, 7.725, 6.151], [9.049, 4.189, 9.191], [2.288, 9.572, 10.419], [5.396, 5.401, 2.417], [3.195, 2.63, 7.185], [9.404, 6.518, 6.807], [7.699, 2.324, 8.112], [6.779, 4.852, 0.181], [5.924, 5.264, 4.84], [9.162, 10.03, 4.128], [10.683, 6.305, 9.548], [1.212, 2.647, 5.318], [3.484, 7.285, 4.447], [4.469, 8.665, 7.907], [5.415, 7.091, 9.721], [4.254, 10.671, 2.441], [8.521, 7.324, 4.441], [7.722, 10.145, 6.54], [3.49, 1.162, 4.799], [5.463, 0.745, 7.516], [1.346, 7.088, 6.65], [6.546, 2.237, 10.594], [7.875, 8.596, 9.023], [5.917, 8.981, 3.751]], "Sn": [[10.582, 9.734, 2.723], [4.5, 4.181, 6.938], [5.063, 1.343, 9.447], [3.97, 8.564, 9.899], [10.468, 7.399, 5.279], [7.654, 5.942, 5.705], [10.186, 3.628, 4.976], [8.089, 1.513, 1.276], [10.486, 0.282, 5.814], [0.637, 5.735, 2.618], [3.528, 0.639, 6.757], [3.304, 7.548, 6.414], [6.445, 3.304, 4.174], [0.767, 7.972, 10.495], [7.174, 1.36, 6.414], [5.728, 9.429, 1.839], [2.347, 5.309, 10.257], [5.802, 6.491, 0.844], [2.862, 0.456, 1.041], [1.194, 0.205, 8.972], [9.404, 2.043, 9.116], [2.755, 2.984, 3.998], [7.043, 4.078, 9.074], [7.541, 9.095, 4.8], [5.284, 3.511, 1.215], [0.421, 2.409, 1.483], [2.935, 10.088, 3.929], [6.244, 7.516, 8.028]]}}, "run_times": ["melt and quench on the learned potential PET-MAD-S 1.6, 5 runs (96 to 104 atoms): 9,675 to 10,191 s each on 4 vCPUs (AMD EPYC).", "r²SCAN+rVV10 relaxation in VASP, 6 runs (96 to 104 atoms): 688 to 1,375 s each on 16 vCPUs (AMD EPYC).", "r²SCAN response to a field in VASP, 4 runs (96 to 104 atoms): 1,356 to 3,277 s each on 16 vCPUs (AMD EPYC, Intel Xeon).", "r²SCAN+rVV10 force constants in VASP, 4 runs (96 to 104 atoms): 1,228 to 1,408 s each on 16 vCPUs (AMD EPYC, Intel Xeon).", "r²SCAN+rVV10 elastic constants in VASP, 6 runs (96 to 104 atoms): 1,682 to 2,961 s each on 16 vCPUs (AMD EPYC, Intel Xeon).", "HSE06 levels in VASP, 4 runs (96 to 104 atoms): 280 to 342 s each on 16 vCPUs (AMD EPYC).", "r²SCAN optical spectrum in VASP, 4 runs (96 to 104 atoms): 1,246 to 2,721 s each on 16 vCPUs (AMD EPYC, Intel Xeon).", "melt and quench on the learned potential PET-MAD-S 1.6 (104 atoms): 4,251 s on 16 vCPUs (AMD EPYC)."]}